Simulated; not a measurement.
{"material": "K₀.₅Ag₀.₅NbO₃/Sr₀.₅Pb₀.₅TiO₃ on SrTiO₃(001)", "family": "junctions of perovskite oxides", "design": {"substrate": "SrTiO3", "face": "001", "first": "K0.5Ag0.5NbO3", "second": "Sr0.5Pb0.5TiO3"}, "junction": "K₀.₅Ag₀.₅NbO₃/Sr₀.₅Pb₀.₅TiO₃ on SrTiO₃(001)", "structure": "perovskite", "substrate": "SrTiO₃", "face": "(001)", "method": {"program": "dft", "version": "0.2.0 for most permittivities and relaxations of superlattices", "settings": "PAW at 520 eV. Each layer is relaxed in r²SCAN as a strained bulk crystal. Its band edges are those of a dielectric-dependent hybrid, which is PBE0 with its share of exact exchange set once to the inverse of the layer's electronic permittivity in r²SCAN. r²SCAN adds the shifts from a finer k-mesh and from spin–orbit coupling. The potentials at the atoms of an r²SCAN superlattice line up the two layers, whose middles are held while the interfaces relax, and the barriers are the mean of its two interfaces'."}, "check_against_measurements": {"summary": "The barrier for holes was compared with five measured junctions (Schafranek et al., 2011; Treske et al., 2015; Baniecki et al., 2017; Kim et al., 2019; Hoffmann et al., 2026), which are too few for a verdict. Two of the five are photoemission values that their authors think 0.3 and 0.4 eV too small, and two more junctions were left out since laboratories disagree. Its mean error was 0.58 eV in a value, more than the measured values' mean size of 0.34 eV, and 0.43 eV in a change between two junctions, which beats predicting no change (0.73 eV) only through one of the five. Two barriers calculated as 1.1 eV were measured as 0.16 and 0.30 eV, and one calculated as −0.54 eV as 0.15 eV. HSE06, which hadn't been chosen beforehand, did better on the same five, with 0.37 eV in a value and 0.16 eV in a change. The barrier for electrons did worse than predicting no change, with a mean error of 1.2 eV on six junctions, whose values were derived from valence offsets and gaps, or from tunnelling fits that their authors call underestimates (Kim et al., 2017 and 2019; Cho et al., 2021). Alloys and the gaps are unchecked.", "properties": {"barrier for holes": {"bar": "missed, with too few cases, an error in a change of 0.43 eV, against a bar of 0.35 and 0.73 for predicting no change, and an error in a value of 0.58 eV, against a bar of 0.17", "least_change_taken_as_resolved": "0.75 eV"}}, "failed": {"barrier for electrons": "an error in a change of 0.83 eV, against a bar of 0.13 and 0.27 for predicting no change"}}, "warnings": "An alloy is one small ordered cell, the interfaces are undoped, and the atoms don't vibrate. Whether a layer could be grown, or would relax its strain, separate or take another structure, is untested. Each bulk layer keeps a centre of inversion, so a ferroelectric is calculated unpolarised. The superlattice's free planes can polarise. In five junctions with a titanate, barring their moves in the plane changed the r²SCAN line-up by up to 0.05 eV. Relaxed in the DFT code's r²SCAN, eleven alloys' lattice constants lay from 0.1% below to 0.8% above the interpolated ones, so an alloy's strains can be out by that much. Two B cations in equal amounts are in rock-salt order, whose gap may be far from a random alloy's. The layers share an AO plane at one interface and a BO₂ plane at the other, and the barriers are the mean of the two. Those planes leave no charge even where the cations' valences differ, so any electron gas is left out.", "definitions": "The barrier for electrons is the second layer's conduction edge less the first's, and that for holes is the first's valence edge less the second's. Of the four methods, the last is the result, and the only one that the check against measurements speaks of. The substrate only sets the lattice in the plane. Strain is positive under tension, against a lattice that in an alloy is interpolated linearly between calculated ones.", "barriers_from_the_first_layer_into_the_second_eV": {"r²SCAN": {"electrons": 0.436, "holes": -0.334}, "HSE06": {"electrons": 0.651, "holes": -0.736}, "dielectric-dependent hybrid": {"electrons": 0.55, "holes": -0.61}, "that hybrid with spin–orbit coupling": {"electrons": 0.525, "holes": -0.578}}, "calculated_alignment": "staggered (type II)", "layers": [{"material": "K₀.₅Ag₀.₅NbO₃", "is_an_ordered_model_of_an_alloy": true, "strains_along_the_cell_vectors_in_the_plane_percent": [-1.41, -1.41], "principal_strains_in_the_plane_percent": [-1.41, -1.41], "strain_along_the_growth_percent": 0.94, "mean_bonds_A": {"Nb–O": 1.982}, "mean_B_O_B_angles_degrees": {"in the plane": 165.8, "across the plane": 168.6}, "electronic_permittivity_r2scan": 6.3, "share_of_exact_exchange": 0.159, "orbitals_of_the_edges_r2scan": {"valence": {"O 2p": 0.47, "Ag 4d": 0.529}, "conduction": {"Nb 4d": 1.0}}, "gap_eV": {"r²SCAN": 1.689, "HSE06": 2.682, "dielectric-dependent hybrid": 2.632, "that hybrid with spin–orbit coupling": 2.588}, "structure_before_relaxing_A": {"symbols": ["O", "O", "O", "O", "O", "O", "O", "O", "O", "O", "O", "O", "Nb", "Nb", "Nb", "Nb", "K", "Ag", "K", "Ag"], "cell": [[5.524, 0.0, 0.0], [0.0, 5.524, 0.0], [0.0, 0.0, 7.991801]], "positions": [[1.2429, 1.5191, -0.199791], [4.0049, 1.2429, 0.199791], [1.5191, 4.2811, -0.199791], [4.2811, 4.0049, 0.199791], [0.276206, 0.0, 1.99795], [2.485794, 2.762, 1.99795], [1.2429, 1.5191, 4.195691], [4.0049, 1.2429, 3.796109], [1.5191, 4.2811, 4.195691], [4.2811, 4.0049, 3.796109], [-0.276206, 0.0, 5.99385], [3.038206, 2.762, 5.99385], [0.0, 0.0, 0.0], [2.762, 2.762, 0.0], [0.0, 0.0, 3.9959], [2.762, 2.762, 3.9959], [2.762, 0.0, 1.99795], [0.0, 2.762, 1.99795], [2.762, 0.0, 5.99385], [0.0, 2.762, 5.99385]]}, "structure_after_relaxing_A": {"symbols": ["O", "O", "O", "O", "O", "O", "O", "O", "O", "O", "O", "O", "Nb", "Nb", "Nb", "Nb", "K", "Ag", "K", "Ag"], "cell": [[5.524, 0.0, 0.0], [0.0, 5.524, 0.0], [0.0, 0.0, 7.998595]], "positions": [[1.240899, 1.521101, 7.789851], [4.001906, 1.239904, -8e-06], [1.522094, 4.284096, 7.998603], [4.283101, 4.002899, 0.208744], [0.102548, 0.170794, 1.999649], [2.591275, 2.6594, 1.999649], [1.240899, 1.521101, 4.208041], [4.001906, 1.239904, 3.999306], [1.522094, 4.284096, 3.999289], [4.283101, 4.002899, 3.790554], [5.421452, -0.170794, 5.998946], [2.932725, 2.8646, 5.998946], [-0.0, -0.0, 0.0], [2.762, 2.762, 0.0], [-0.0, -0.0, 3.999297], [2.762, 2.762, 3.999297], [2.789783, -0.027762, 1.999649], [0.019536, 2.742438, 1.999649], [2.734217, 0.027762, 5.998946], [-0.019536, 2.781562, 5.998946]]}}, {"material": "Sr₀.₅Pb₀.₅TiO₃", "is_an_ordered_model_of_an_alloy": true, "strains_along_the_cell_vectors_in_the_plane_percent": [-0.36, -0.36], "principal_strains_in_the_plane_percent": [-0.36, -0.36], "strain_along_the_growth_percent": 0.46, "mean_bonds_A": {"Ti–O": 1.961}, "mean_B_O_B_angles_degrees": {"in the plane": 172.2, "across the plane": 179.9}, "electronic_permittivity_r2scan": 6.53, "share_of_exact_exchange": 0.153, "orbitals_of_the_edges_r2scan": {"valence": {"O 2p": 0.734, "Pb 6s": 0.264}, "conduction": {"Ti 3d": 0.994}}, "gap_eV": {"r²SCAN": 1.791, "HSE06": 2.598, "dielectric-dependent hybrid": 2.571, "that hybrid with spin–orbit coupling": 2.535}, "structure_before_relaxing_A": {"symbols": ["O", "O", "O", "O", "O", "O", "O", "O", "O", "O", "O", "O", "Ti", "Ti", "Ti", "Ti", "Sr", "Pb", "Sr", "Pb"], "cell": [[5.524, 0.0, 0.0], [0.0, 5.524, 0.0], [0.0, 0.0, 7.857019]], "positions": [[1.2429, 1.5191, -0.196435], [4.0049, 1.2429, 0.196435], [1.5191, 4.2811, -0.196435], [4.2811, 4.0049, 0.196435], [0.276186, 0.0, 1.964255], [2.485814, 2.762, 1.964255], [1.5191, 1.2429, 4.124945], [4.2811, 1.5191, 3.732074], [1.2429, 4.0049, 4.124945], [4.0049, 4.2811, 3.732074], [-0.276186, 0.0, 5.892764], [3.038186, 2.762, 5.892764], [0.0, 0.0, 0.0], [2.762, 2.762, 0.0], [0.0, 0.0, 3.928509], [2.762, 2.762, 3.928509], [2.762, 0.0, 1.964255], [0.0, 2.762, 1.964255], [2.762, 0.0, 5.892764], [0.0, 2.762, 5.892764]]}, "structure_after_relaxing_A": {"symbols": ["O", "O", "O", "O", "O", "O", "O", "O", "O", "O", "O", "O", "Ti", "Ti", "Ti", "Ti", "Sr", "Pb", "Sr", "Pb"], "cell": [[5.524, 0.0, 0.0], [0.0, 5.524, 0.0], [0.0, -0.000432, 7.875706]], "positions": [[1.302076, 1.459472, 7.873967], [4.034613, 1.272602, 0.001596], [1.489387, 4.250966, 7.87411], [4.221924, 4.064096, 0.00174], [0.002323, -0.000108, 1.968927], [2.759431, 2.761892, 1.968927], [1.489387, 1.272387, 3.93945], [4.221924, 1.459688, 3.936113], [1.302076, 4.06388, 3.939593], [4.034613, 4.251182, 3.936257], [5.521677, -0.000324, 5.90678], [2.764569, 2.761676, 5.90678], [-0.0, 0.0, 0.0], [2.762, 2.762, -0.0], [-0.0, -0.000216, 3.937853], [2.762, 2.761784, 3.937853], [2.762085, -0.000108, 1.968927], [0.00027, 2.761892, 1.968927], [2.761915, -0.000324, 5.90678], [-0.00027, 2.761676, 5.90678]]}}], "superlattice": {"thicknesses_A": {"K₀.₅Ag₀.₅NbO₃": 22.0, "Sr₀.₅Pb₀.₅TiO₃": 25.6}, "atoms_held": [1, 3, 6, 8, 11, 14, 17, 20, 23, 26, 29, 31, 34, 36, 39, 42, 45, 48, 51, 53, 56, 59, 63, 66, 70, 73, 76, 79, 82, 85, 89, 92, 95, 98, 102, 105, 108, 111, 115, 118], "structure_before_relaxing_A": {"symbols": ["O", "O", "O", "O", "O", "O", "O", "O", "O", "O", "O", "O", "O", "O", "O", "O", "O", "O", "O", "O", "O", "O", "O", "O", "O", "O", "O", "O", "O", "O", "O", "O", "O", "Nb", "Nb", "Nb", "Nb", "Nb", "Nb", "Nb", "Nb", "Nb", "Nb", "Nb", "K", "K", "K", "Ag", "Ag", "Ag", "K", "K", "Ag", "Ag", "Ag", "O", "O", "O", "O", "O", "O", "O", "O", "O", "O", "O", "O", "O", "O", "O", "O", "O", "O", "O", "O", "O", "O", "O", "O", "O", "O", "O", "O", "O", "O", "O", "O", "O", "O", "O", "O", "O", "O", "O", "Ti", "Ti", "Ti", "Ti", "Ti", "Ti", "Ti", "Ti", "Ti", "Ti", "Ti", "Ti", "Ti", "Sr", "Sr", "Sr", "Pb", "Pb", "Pb", "Sr", "Sr", "Sr", "Sr", "Pb", "Pb", "Pb"], "cell": [[5.524, 0.0, 0.0], [0.0, 5.524, 0.0], [0.0, -0.001404, 47.592181]], "positions": [[1.240899, 1.519697, 47.383437], [1.240899, 1.521101, 7.789851], [1.240899, 1.521101, 15.788446], [4.001906, 1.239904, 7.998587], [4.001906, 1.239904, 15.997182], [1.522094, 4.284096, 8e-06], [1.522094, 4.284096, 7.998603], [1.522094, 4.284096, 15.997198], [4.283101, 4.002899, 8.207339], [4.283101, 4.002899, 16.205934], [0.102548, 0.170794, 1.999649], [0.102548, 0.170794, 9.998244], [0.102548, 0.170794, 17.996839], [2.591275, 2.6594, 1.999649], [2.591275, 2.6594, 9.998244], [2.591275, 2.6594, 17.996839], [1.240899, 1.521101, 4.208041], [1.240899, 1.521101, 12.206636], [1.240899, 1.521101, 20.205231], [4.001906, 1.239904, 3.999306], [4.001906, 1.239904, 11.997901], [4.001906, 1.239904, 19.996496], [1.522094, 4.284096, 3.999289], [1.522094, 4.284096, 11.997884], [1.522094, 4.284096, 19.996479], [4.283101, 4.002899, 3.790554], [4.283101, 4.002899, 11.789149], [4.283101, 4.002899, 19.787744], [5.421452, 5.353206, 5.998946], [5.421452, 5.353206, 13.997541], [2.932725, 2.8646, 5.998946], [2.932725, 2.8646, 13.997541], [2.932725, 2.8646, 21.996136], [-0.0, 0.0, 0.0], [-0.0, 0.0, 7.998595], [-0.0, 0.0, 15.99719], [2.762, 2.762, 7.998595], [2.762, 2.762, 15.99719], [-0.0, 0.0, 3.999297], [-0.0, 0.0, 11.997892], [-0.0, 0.0, 19.996487], [2.762, 2.762, 3.999297], [2.762, 2.762, 11.997892], [2.762, 2.762, 19.996487], [2.789783, 5.496238, 1.999649], [2.789783, 5.496238, 9.998244], [2.789783, 5.496238, 17.996839], [0.019536, 2.742438, 1.999649], [0.019536, 2.742438, 9.998244], [0.019536, 2.742438, 17.996839], [2.734217, 0.027762, 5.998946], [2.734217, 0.027762, 13.997541], [5.504464, 2.781562, 5.998946], [5.504464, 2.781562, 13.997541], [5.504464, 2.781562, 21.996136], [1.302076, 1.459796, 23.963323], [1.302076, 1.459364, 31.839029], [1.302076, 1.458932, 39.714735], [4.034613, 1.272494, 23.966658], [4.034613, 1.272062, 31.842364], [4.034613, 1.27163, 39.71807], [4.034613, 1.272602, 0.001596], [1.489387, 4.25129, 23.963466], [1.489387, 4.250858, 31.839172], [1.489387, 4.250426, 39.714878], [4.221924, 4.063988, 23.966802], [4.221924, 4.063556, 31.842508], [4.221924, 4.063124, 39.718214], [4.221924, 4.064096, 0.00174], [0.002323, -0.000216, 25.933989], [0.002323, -0.000648, 33.809695], [0.002323, -0.00108, 41.685401], [2.759431, 2.761784, 25.933989], [2.759431, 2.761352, 33.809695], [2.759431, 2.76092, 41.685401], [1.489387, 1.272279, 27.904512], [1.489387, 1.271847, 35.780218], [1.489387, 1.271415, 43.655924], [4.221924, 1.45958, 27.901175], [4.221924, 1.459148, 35.776881], [4.221924, 1.458716, 43.652587], [1.302076, 4.063772, 27.904655], [1.302076, 4.06334, 35.780361], [1.302076, 4.062908, 43.656067], [4.034613, 4.251074, 27.901319], [4.034613, 4.250642, 35.777025], [4.034613, 4.25021, 43.652731], [5.521677, -0.0, 21.996136], [5.521677, -0.000432, 29.871842], [5.521677, -0.000864, 37.747548], [5.521677, -0.001296, 45.623254], [2.764569, 2.761568, 29.871842], [2.764569, 2.761136, 37.747548], [2.764569, 2.760704, 45.623254], [0.0, -0.000108, 23.965062], [0.0, -0.00054, 31.840768], [0.0, -0.000972, 39.716474], [2.762, 2.761892, 23.965062], [2.762, 2.76146, 31.840768], [2.762, 2.761028, 39.716474], [2.762, 2.762, -0.0], [0.0, -0.000324, 27.902915], [0.0, -0.000756, 35.778621], [0.0, -0.001188, 43.654327], [2.762, 2.761676, 27.902915], [2.762, 2.761244, 35.778621], [2.762, 2.760812, 43.654327], [2.762085, -0.000216, 25.933989], [2.762085, -0.000648, 33.809695], [2.762085, -0.00108, 41.685401], [0.00027, 2.761784, 25.933989], [0.00027, 2.761352, 33.809695], [0.00027, 2.76092, 41.685401], [2.761915, -0.0, 21.996136], [2.761915, -0.000432, 29.871842], [2.761915, -0.000864, 37.747548], [2.761915, -0.001296, 45.623254], [5.52373, 2.761568, 29.871842], [5.52373, 2.761136, 37.747548], [5.52373, 2.760704, 45.623254]]}, "structure_after_relaxing_A": {"symbols": ["O", "O", "O", "O", "O", "O", "O", "O", "O", "O", "O", "O", "O", "O", "O", "O", "O", "O", "O", "O", "O", "O", "O", "O", "O", "O", "O", "O", "O", "O", "O", "O", "O", "Nb", "Nb", "Nb", "Nb", "Nb", "Nb", "Nb", "Nb", "Nb", "Nb", "Nb", "K", "K", "K", "Ag", "Ag", "Ag", "K", "K", "Ag", "Ag", "Ag", "O", "O", "O", "O", "O", "O", "O", "O", "O", "O", "O", "O", "O", "O", "O", "O", "O", "O", "O", "O", "O", "O", "O", "O", "O", "O", "O", "O", "O", "O", "O", "O", "O", "O", "O", "O", "O", "O", "O", "Ti", "Ti", "Ti", "Ti", "Ti", "Ti", "Ti", "Ti", "Ti", "Ti", "Ti", "Ti", "Ti", "Sr", "Sr", "Sr", "Pb", "Pb", "Pb", "Sr", "Sr", "Sr", "Sr", "Pb", "Pb", "Pb"], "cell": [[5.524, 0.0, 0.0], [0.0, 5.524, 0.0], [0.0, -0.001404, 47.592181]], "positions": [[1.377607, 1.415579, 47.424838], [1.240899, 1.521101, 7.789851], [1.207184, 1.54707, 15.771934], [4.001906, 1.239904, 7.998587], [3.964929, 1.22367, 16.002784], [1.535999, 4.222328, 47.525968], [1.522094, 4.284096, 7.998603], [1.493216, 4.278461, 16.006311], [4.283101, 4.002899, 8.207339], [4.254218, 4.019815, 16.20817], [0.091065, 0.168238, 2.014043], [0.102548, 0.170794, 9.998244], [0.109484, 0.197225, 17.997918], [2.605718, 2.675083, 2.003869], [2.591275, 2.6594, 9.998244], [2.574718, 2.65406, 18.004339], [1.192777, 1.559314, 4.212743], [1.240899, 1.521101, 12.206636], [1.246963, 1.531672, 20.247107], [3.958066, 1.209424, 3.991803], [4.001906, 1.239904, 11.997901], [3.953183, 1.145087, 20.065516], [1.506716, 4.298033, 3.99413], [1.522094, 4.284096, 11.997884], [1.653647, 4.376555, 20.052909], [4.273595, 4.009879, 3.801557], [4.283101, 4.002899, 11.789149], [4.388409, 3.906198, 19.745361], [5.418235, 5.353767, 6.004533], [5.421452, 5.353206, 13.997541], [2.922369, 2.861521, 6.00037], [2.932725, 2.8646, 13.997541], [2.943724, 2.889634, 21.963824], [5.483789, 5.531777, 0.077861], [0.0, 0.0, 7.998595], [0.075774, 0.012268, 15.998626], [2.762, 2.762, 7.998595], [2.843384, 2.749655, 16.004321], [0.08239, 0.014838, 4.045636], [0.0, 0.0, 11.997892], [5.458926, 5.472419, 20.008021], [2.855432, 2.750199, 3.968004], [2.762, 2.762, 11.997892], [2.690561, 2.75459, 20.015513], [2.793663, 5.492663, 1.96347], [2.789783, 5.496238, 9.998244], [2.801519, 5.485703, 17.98944], [0.034235, 2.767634, 1.953418], [0.019536, 2.742438, 9.998244], [0.037501, 2.716729, 17.987729], [2.750688, 0.022157, 6.00507], [2.734217, 0.027762, 13.997541], [5.519147, 2.792517, 6.008793], [5.504464, 2.781562, 13.997541], [5.460361, 2.732103, 22.157028], [1.392846, 1.416888, 23.821798], [1.302076, 1.459364, 31.839029], [1.363896, 1.417646, 39.696164], [4.121266, 1.333449, 23.964825], [4.034613, 1.272062, 31.842364], [4.086822, 1.276002, 39.711205], [4.070176, 1.267825, 47.510548], [1.477121, 4.227256, 23.986169], [1.489387, 4.250858, 31.839172], [1.514643, 4.231308, 39.712059], [4.16593, 4.158564, 24.097746], [4.221924, 4.063556, 31.842508], [4.251742, 4.058638, 39.730726], [4.2961, 3.991332, 0.132135], [0.079245, 0.093868, 25.92496], [0.002323, -0.000648, 33.809695], [0.041349, 0.000758, 41.678487], [2.783997, 2.691789, 25.920396], [2.759431, 2.761352, 33.809695], [2.827879, 2.72515, 41.679841], [1.517727, 1.288396, 27.957063], [1.489387, 1.271847, 35.780218], [1.436391, 1.350678, 43.711604], [4.253471, 1.46289, 27.89775], [4.221924, 1.459148, 35.776881], [4.156175, 1.341193, 43.659013], [1.371476, 4.105521, 27.897135], [1.302076, 4.06334, 35.780361], [1.458388, 4.178132, 43.638191], [4.094597, 4.242629, 27.836658], [4.034613, 4.250642, 35.777025], [4.196959, 4.119688, 43.575605], [5.430595, 5.34413, 21.954942], [5.507632, 5.517507, 29.867682], [5.521677, -0.000864, 37.747548], [5.476594, 5.408666, 45.617502], [2.837588, 2.782986, 29.866755], [2.764569, 2.761136, 37.747548], [2.902374, 2.840848, 45.612358], [5.43028, 5.499137, 23.981883], [0.0, -0.00054, 31.840768], [5.470986, 0.021594, 39.710694], [2.653357, 2.771319, 23.955896], [2.762, 2.76146, 31.840768], [2.681985, 2.776881, 39.720982], [2.673475, 2.764239, 0.069266], [5.461837, 5.510567, 27.898759], [0.0, -0.000756, 35.778621], [5.458197, 5.545661, 43.627438], [2.660996, 2.738594, 27.898985], [2.762, 2.761244, 35.778621], [2.661641, 2.782524, 43.676992], [2.695309, 5.511837, 25.937483], [2.762085, -0.000648, 33.809695], [2.702397, 0.025268, 41.681742], [5.348177, 2.711024, 25.89921], [0.00027, 2.761352, 33.809695], [5.352901, 2.816355, 41.672811], [2.7068, 0.021796, 22.111079], [2.732126, 5.50803, 29.875044], [2.761915, -0.000864, 37.747548], [2.703426, 5.54393, 45.586249], [5.427081, 2.741793, 29.867605], [5.52373, 2.761136, 37.747548], [5.366146, 2.813571, 45.5893]]}}, "run_times": ["r²SCAN relaxation of a strained layer in the DFT code, 4 runs (20 atoms): 23 to 50 s each on 16 vCPUs (AMD EPYC).", "r²SCAN bands and permittivity of a strained layer in the DFT code, 2 runs (20 atoms): 45 to 72 s each on 16 vCPUs (AMD EPYC).", "r²SCAN, HSE06, dielectric-dependent hybrid and spin–orbit levels of a strained layer in the DFT code, 2 runs (20 atoms): 90 to 105 s each on 16 vCPUs (AMD EPYC).", "r²SCAN relaxation of the superlattice (120 atoms): 458 s on 16 vCPUs (Intel Xeon).", "r²SCAN relaxation of the superlattice (120 atoms): 401 s on 16 vCPUs (Intel Xeon)."]}